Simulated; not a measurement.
{"formula": "C20H16O2", "space_group": "P-1", "property": "effective masses", "method": {"name": "r²SCAN+rVV10 without spin–orbit coupling or phonons, as the bare bands' conductivity masses, averaged over each edge's carriers at 300 K", "program": "The DFT code and BoltzTraP2 26.3.1"}, "notes": ["A carrier's mass is the harmonic mean over directions.", "The distance to the next band is the least at one k-point, among the states within 0.1 eV of the edge.", "A density-of-states mass gives the effective density of states at 300 K, and can lie under the conductivity mass where a band isn't parabolic.", "Values are capped at 50 mₑ. A heavier mass is only rough, and the interpolation's noise can make it far too light.", "Coordinates of k are in the reciprocal axes of the conventional cell.", "The remaining notes are on the crystal's structure and ground state.", "In a crystal of molecules, the gap in r²SCAN+rVV10 was typically 35 to 45% narrower than by G₀W₀ in our tests."], "caution": "Some of these results are doubtful; see the notes after them.", "values": {"electron_mass_mₑ": 17, "electron_masses_by_direction_mₑ": {"at 12° from [110]": 8.6, "at 17° from [1−10]": 19, "normal to the ab plane": "over 50"}, "electron_density_of_states_mass_mₑ": 8.8, "effective_density_of_conduction_states_at_300_K_per_cm3": 6.6e+20, "conduction_bottom_at": "zone-boundary point k = (0.5, −0.5, 0)", "distance_to_the_next_conduction_band_eV": 0.16, "hole_mass_mₑ": 12, "hole_masses_by_direction_mₑ": {"at 26° from [1−1−1]": 7.0, "at 5° from [01−1]": 11, "at 8° from the normal to the bc plane": 48}, "hole_density_of_states_mass_mₑ": 9.9, "effective_density_of_valence_states_at_300_K_per_cm3": 7.8e+20, "valence_top_at": "zone-boundary point k = (0.5, −0.5, 0)", "distance_to_the_next_valence_band_eV": 0.0}, "structure": {"cell": {"a": 5.479, "b": 9.168, "c": 14.101, "alpha": 91.66, "beta": 97.54, "gamma": 105.3}, "sites": [["C", "2i", 0.0174, 0.096, 0.34], ["C", "2i", 0.0245, 0.8916, 0.2145], ["C", "2i", 0.0773, 0.9475, 0.32], ["C", "2i", 0.0815, 0.2135, 0.979], ["C", "2i", 0.0773, 0.3171, 0.6108], ["C", "2i", 0.1111, 0.2363, 0.3106], ["C", "2i", 0.0993, 0.1606, 0.6231], ["C", "2i", 0.1199, 0.7563, 0.0807], ["C", "2i", 0.1727, 0.8084, 0.1768], ["C", "2i", 0.1772, 0.0789, 0.8458], ["C", "2i", 0.1908, 0.9314, 0.5999], ["C", "2i", 0.2292, 0.1299, 0.9419], ["C", "2i", 0.2545, 0.0939, 0.5819], ["C", "2i", 0.2722, 0.4218, 0.5618], ["C", "2i", 0.305, 0.294, 0.2506], ["C", "2i", 0.341, 0.4448, 0.2251], ["C", "2i", 0.3274, 0.5775, 0.866], ["C", "2i", 0.3605, 0.7266, 0.8416], ["C", "2i", 0.4596, 0.2098, 0.2165], ["C", "2i", 0.5235, 0.5084, 0.1679], ["H", "2i", 0.0201, 0.3203, 0.3349], ["H", "2i", 0.1237, 0.2541, 0.0539], ["H", "2i", 0.2369, 0.6915, 0.0525], ["H", "2i", 0.2248, 0.5112, 0.2521], ["H", "2i", 0.2755, 0.952, 0.3482], ["H", "2i", 0.1843, 0.5272, 0.9104], ["H", "2i", 0.2272, 0.3896, 0.4848], ["H", "2i", 0.2641, 0.5385, 0.573], ["H", "2i", 0.2953, 0.0157, 0.817], ["H", "2i", 0.2427, 0.7929, 0.8674], ["H", "2i", 0.3284, 0.7837, 0.2235], ["H", "2i", 0.3851, 0.1045, 0.988], ["H", "2i", 0.3985, 0.145, 0.5379], ["H", "2i", 0.4398, 0.0949, 0.2364], ["H", "2i", 0.4644, 0.4112, 0.585], ["H", "2i", 0.4469, 0.3748, 0.8501], ["O", "2i", 0.1036, 0.6467, 0.363], ["O", "2i", 0.2902, 0.8375, 0.5696]], "relaxed_in": "r²SCAN+rVV10", "starting_structure": "a measured one from the Crystallography Open Database"}, "ground_state": {"method": "r²SCAN+rVV10", "program": "dft", "energy_above_hull_meV_per_atom": 198, "magnetic_order": "none"}, "notes_on_the_results": {"notes": ["Electrons, whose edge lies at the zone-boundary point k = (0.5, −0.5, 0): 8.58 mₑ at 12° from [110], 19.2 at 17° from [1−10] and 270 normal to the ab plane, with a harmonic mean of 17.4. Their density-of-states mass, with all bands and valleys, is 8.82 mₑ. At the edge's own wavevector, the next band lies 0.16 eV higher. Among the states within 0.1 eV of the edge, that vertical distance is no smaller.", "A check of the slopes at some points suggests that the interpolation makes the holes about 8% too heavy.", "The remaining notes are on the crystal's structure and ground state.", "Its volume ends 9% smaller than in the measured structure from which it began. The calculation leaves out thermal and zero-point expansion."], "on_the_method": {"known_error": "We have no test on crystals of molecules or on bands as narrow as its electrons' and holes', whose masses depend strongly on the functional, and whose real carriers often hop as small polarons."}}, "run_times": {"this_property": ["r²SCAN+rVV10 single point with band energies, 6 runs (76 atoms, 18 k-points): from 12 s (bands at 1 k-point) to 2.3 min (bands at 320 k-points) on 16 vCPUs (Intel Xeon), summing to 7.7 min.", "BoltzTraP2, band interpolation and Boltzmann transport (76 atoms, 8 bands, 355 irreducible k-points): 7 s on 4 vCPUs (AMD EPYC).", "Together these used 2.0 vCPU-hours."]}}